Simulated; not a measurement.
{"formula": "LaAlO3", "space_group": "R-3c", "property": "a dopant's or impurity's charge states, levels and formation energy", "of": {"defect": "Nb on La's site"}, "series": ["Guests on La's site in LaAlO3 (R-3c)", "Nb on La's site in different crystals"], "results": {"r²SCAN": {"method": {"name": "r²SCAN supercell at one k-point, searched from several starting structures in PBEsol, corrected for its size, and set against HSE06's band edges, with the energies of the states that are stable or nearly so from a larger supercell of 200 atoms", "program": "VASP 6.6.1 for the supercells and the alignment of the band edges, and our DFT code for the host's permittivities, gap in HSE06 and competing phases, with our own scripts for the search, the relaxations and the size correction", "known_error": "As it's run here, against 33 measured levels of 4d and 5d metals on a site (21 in Si or Ge), this method was 0.18 eV off on average, or 14% of the gap (35% at worst), and mostly too high, where guessing mid-gap is 26% off. Any that it didn't find in the gap (5) count as at its edge. That passed our mark. The tests of the method as it's run here weren't blind: the calculation, and our rules for which values count, were refined after results on those cases had been seen, though nothing was fitted to them. Formation energies were checked only for 8 interstitial 3d metals in Si, and were 0.43 eV (16%) from measured ones on average, and mostly too low.", "formation_energies": "They are VASP's, all lowered by 0.13 eV, which is our DFT code's difference from it on single points at a charge of +2, each with its own elements. That is because VASP's PAW files here are lighter."}, "values": {"host_band_gap_in_HSE06_eV": 5.32, "stable_charges": [2, 1, 0, -1], "further_charges_may_be_stable": true, "transition_levels": [{"charges": "+2/+1", "above_valence_band_eV": 2.8, "below_conduction_band_eV": 2.52}, {"charges": "+1/0", "above_valence_band_eV": 3.42, "below_conduction_band_eV": 1.9}, {"charges": "0/-1", "above_valence_band_eV": 4.9, "below_conduction_band_eV": 0.42}], "formation_energy_with_fermi_level_at_valence_band_top_eV": {"+2": -3.31, "+1": -0.52, "0": 2.9, "-1": 7.8}, "formation_energy_with_fermi_level_in_mid_gap_eV": 2.0, "growth_for_these_energies": {"favours_the_defect": "most", "chemical_potentials_from_elements_at_0_K_eV": {"Nb": -0.66, "La": -3.74}, "in_equilibrium_with": ["solid LaNb₃O₆ from our own calculations", "solid Al₂O₃ from the Materials Project"]}, "unpaired_electrons": {"+2": 0, "+1": 1, "0": 2, "-1": 1}}, "bader_charges": {"method": "Bader's partition of r²SCAN's density in our DFT code, on VASP's structures and spins, in units of e. They are usually much smaller than formal charges.", "by_the_cell's_charge": {"+2": {"guest": 2.82, "atom_that_it_replaces": 2.15, "nearest_neighbours": [{"element": "O", "count": 6, "mean_charge": -1.45, "in_the_perfect_crystal": -1.58}]}, "+1": {"guest": 2.41, "atom_that_it_replaces": 2.15, "nearest_neighbours": [{"element": "O", "count": 6, "mean_charge": -1.5, "in_the_perfect_crystal": -1.58}]}, "0": {"guest": 2.0, "atom_that_it_replaces": 2.15, "nearest_neighbours": [{"element": "O", "count": 6, "mean_charge": -1.55, "in_the_perfect_crystal": -1.58}]}, "−1": {"guest": 1.65, "atom_that_it_replaces": 2.15, "nearest_neighbours": [{"element": "O", "count": 6, "mean_charge": -1.56, "in_the_perfect_crystal": -1.58}]}}}, "second_code": {"method": "Our DFT code repeated the stable states in r²SCAN as single points on VASP's structures and spins, with its own PAW files and its own energies of the elements. It then searched each for a lower electronic state, with the spin free and the atoms held. The structures, the band edges, any change in a larger supercell and any hydrogen-like estimate are taken from the first calculation, so those aren't checked.", "levels_above_valence_band": {"(+2/+1)": {"VASP_eV": 2.8, "dft_eV": 2.83, "difference_as_percent_of_the_gap": 0.5}, "(+1/0)": {"VASP_eV": 3.42, "dft_eV": 3.44, "difference_as_percent_of_the_gap": 0.3}, "(0/−1)": {"VASP_eV": 4.9, "dft_eV": 4.91, "difference_as_percent_of_the_gap": 0.1}}, "formation_energy_from_the_elements_in_mid_gap": {"VASP_eV": 5.21, "dft_eV": 5.09, "difference_as_percent": -2.4}, "search_by_charge": {"+2": "It found no state more than 0.05 eV lower.", "+1": "It found no state more than 0.05 eV lower.", "0": "It found no state more than 0.05 eV lower.", "−1": "It found no state more than 0.05 eV lower."}}, "g0w0": {"method": "Our DFT code ran G₀W₀ from r²SCAN, without spin–orbit coupling, on the host's own cell, with a k-mesh of 3×3×3, and on the defect's closed shells, with the supercell's 80 sites and one k-point. A closed shell's quasiparticle gives the level with the atoms held, and our own code corrects that for the cell's size, taking its charge as a point. VASP's energy of the relaxation that follows is added where an electron leaves, and subtracted where one arrives. A level that takes several electrons at once is the mean of its steps. These levels weren't converged in the cell's size or checked against measurements, and a d or f level can depend strongly on the functional from which G₀W₀ starts.", "host's_gap_eV": 5.89, "levels": {"(+2/+1)": {"r²SCAN's_level_as_percent_of_HSE06's_gap": 53, "G₀W₀'s_level_above_its_valence_band_eV": 2.8, "as_percent_of_its_gap": 48, "steps": [{"from_charge": 2, "to_charge": 1, "G₀W₀'s_level_with_the_atoms_held_eV": 4.29, "r²SCAN's_relaxation_energy_eV": 1.64, "change_in_a_larger_supercell_eV": 0.15}]}}}}, "HSE06": {"method": {"name": "HSE06 supercell at one k-point, with the atoms relaxed from where r²SCAN left them after a search in PBEsol, and corrected for its size, with r²SCAN's changes of energy in a larger supercell of 200 atoms", "program": "Our DFT code, after the semilocal runs in VASP 6.6.1, with our own scripts for the search, the relaxations and the size correction", "known_error": "As it's run here, against 33 measured levels of 4d and 5d metals on a site (21 in Si or Ge), this method was 0.12 eV off on average, or 10% of the gap (32% at worst), and mostly too high, where guessing mid-gap is 26% off. Any that it didn't find in the gap (6) count as at its edge. That passed our mark. The tests of the method as it's run here weren't blind: the calculation, and our rules for which values count, were refined after results on those cases had been seen, though nothing was fitted to them."}, "values": {"host_band_gap_eV": 5.48, "stable_charges": [2, 1, 0, -1, -2], "transition_levels": [{"charges": "+2/+1", "above_valence_band_eV": 2.77, "below_conduction_band_eV": 2.71}, {"charges": "+1/0", "above_valence_band_eV": 3.37, "below_conduction_band_eV": 2.11}, {"charges": "0/-1", "above_valence_band_eV": 4.95, "below_conduction_band_eV": 0.53}, {"charges": "-1/-2", "above_valence_band_eV": 5.32, "below_conduction_band_eV": 0.16}]}}, "DD-RSH-CAM": {"method": {"name": "DD-RSH-CAM supercell at one k-point, with the atoms relaxed from where r²SCAN left them after a search in PBEsol, and corrected for its size, with r²SCAN's changes of energy in a larger supercell of 200 atoms", "program": "Our DFT code, after the semilocal runs in VASP 6.6.1, with our own scripts for the search, the relaxations and the size correction", "known_error": "As it's run here, against 31 measured levels of 4d and 5d metals on a site (21 in Si or Ge), this method was 0.17 eV off on average, or 13% of the gap (32% at worst), and mostly too high, where guessing mid-gap is 25% off. Any that it didn't find in the gap (6) count as at its edge. That passed our mark. It gave no value for 2 more. The tests of the method as it's run here weren't blind: the calculation, and our rules for which values count, were refined after results on those cases had been seen, though nothing was fitted to them."}, "values": {"host_band_gap_eV": 6.42, "stable_charges": [2, 1, 0, -1], "transition_levels": [{"charges": "+2/+1", "above_valence_band_eV": 3.28, "below_conduction_band_eV": 3.14}, {"charges": "+1/0", "above_valence_band_eV": 3.99, "below_conduction_band_eV": 2.43}, {"charges": "0/-1", "above_valence_band_eV": 5.74, "below_conduction_band_eV": 0.67}]}}}, "agreement": "The functionals r²SCAN, HSE06 and DD-RSH-CAM agree that this defect can turn positive (a donor level) or negative (an acceptor level), but not on its charges: in r²SCAN and DD-RSH-CAM it is stable at a charge of +2, +1, 0 and −1; in HSE06 at +2, +1, 0, −1 and −2. A level counts here however deep it is, and needn't dope the crystal. In r²SCAN a state at a disputed charge isn't counted, so that difference may not be real. Further charges may be stable in r²SCAN. Of the levels that can be compared, (+1/0) differs most: r²SCAN, HSE06 and DD-RSH-CAM put it 64%, 61% and 62% of the way up their gaps, and differ by 3% of the gap. These results aren't independent: the hybrids start from r²SCAN's structures and spins, or from each other's, and try no other charge, and r²SCAN takes HSE06's band edges.", "formation_energy_from_the_elements_in_mid_gap": {"about": "The guest comes from its element at 0 K, and any atom that it replaces returns to its own, so no compound limits their chemical potentials. The Fermi level is in the middle of HSE06's gap, and each method has its own lowest charge there. The elements have r²SCAN's structures and magnetic orders in each method, but for weak moments and moves worth under 0.05 eV, and any change that r²SCAN found in a larger supercell is added in each. Unless it's noted otherwise, the r²SCAN and rev-vdW-DF2 values are VASP's, shifted by our DFT code's difference from it on single points in r²SCAN. The HSE06 value comes from the same code and supercells as its levels, with no dispersion forces. The rev-vdW-DF2 value comes from single points in VASP on r²SCAN's structures and spins, at each charge within 0.5 eV of the lowest in r²SCAN. HSE06's and rev-vdW-DF2's formation energies haven't been checked against measurements. HSE06's value rests on elemental La and Nb, and a hybrid is poorly suited to a metal with partly filled d bands.", "r²SCAN": {"program": "VASP, shifted towards our DFT code", "charge": 2, "energy_eV": 5.09}, "HSE06": {"program": "our DFT code", "charge": 2, "energy_eV": 5.07, "by_charge_with_fermi_level_at_valence_band_top_eV": {"+2": -0.41, "+1": 2.36, "0": 5.73, "−1": 10.68, "−2": 16.0}}, "rev-vdW-DF2": {"program": "VASP, shifted towards our DFT code", "charge": 2, "energy_eV": 5.08}, "agreement": {"on_the_sign": "they agree", "spread_eV": 0.02, "spread_as_percent_of_the_mean_size": 0}}, "explaining_quantities": {"about": "These are for the first supercell, and the charges that came out stable, except those whose energy is only an estimate. Each functional relaxes from the last one's structure, and stops once it's predicted to gain under 8 meV more (16 in r²SCAN, after its first step), so distances may be a few hundredths of an Å off its own minimum, or still the last one's. One k-point can split bonds that should be equal, by as much as 6% for a soft centre in a narrow gap, and so a splitting of that size doesn't show a real distortion. A guest's move off its site may be false too. Orbitals are Kohn–Sham ones at the supercell's one k-point, which misses the band edges, and count from that functional's own valence-band top with no correction for the cell's charge, so they aren't transition levels. The nearest atoms needn't all be bonded.", "host_band_edges_on_r²SCAN's_structure_with_the_mean_potentials_aligned": {"r²SCAN": {"valence_band_top_eV": 0.0, "conduction_band_bottom_eV": 4.39}, "HSE06": {"valence_band_top_eV": -0.78, "conduction_band_bottom_eV": 4.54}}, "host_static_permittivity_in_r²SCAN_principal_values": [26.1, 26.1, 29.2], "r²SCAN": {"moments_and_shares": "within VASP's atomic spheres", "nearest_atoms_of_the_replaced_atom_Å": {"O": [2.52, 2.52, 2.52, 2.68, 2.68, 2.68, 2.68, 2.68, 2.68, 2.84, 2.85, 2.85]}, "by_charge": {"+2": {"nearest_atoms_Å": {"O": [2.02, 2.02, 2.03, 2.11, 2.12, 2.12, 3.02, 3.03, 3.03], "Al": [2.87, 3.14, 3.14]}, "guest_off_its_site_Å": 0.54, "largest_move_of_a_host_atom_Å": 0.57, "the_cell's_moment_μB": 0, "highest_filled_orbital": {"eV": -0.1, "percent_on_the_guest": 0}, "lowest_empty_orbital": {"eV": 2.95, "percent_on_the_guest": 78}}, "+1": {"nearest_atoms_Å": {"O": [2.09, 2.09, 2.16, 2.16, 2.17, 2.17, 3.01, 3.02], "Al": [2.87, 2.87, 3.07, 3.08]}, "guest_off_its_site_Å": 0.77, "largest_move_of_a_host_atom_Å": 0.48, "the_cell's_moment_μB": 1, "moment_on_the_guest_μB": 0.75, "highest_filled_orbital": {"eV": 1.61, "percent_on_the_guest": 77}, "lowest_empty_orbital": {"eV": 2.85, "percent_on_the_guest": 82}}, "0": {"nearest_atoms_Å": {"O": [2.11, 2.18, 2.22, 2.22, 2.23, 2.24, 3.16, 3.16], "Al": [2.83, 2.83, 3.11, 3.12]}, "guest_off_its_site_Å": 0.75, "largest_move_of_a_host_atom_Å": 0.39, "the_cell's_moment_μB": 2, "moment_on_the_guest_μB": 1.47, "highest_filled_orbital": {"eV": 2.69, "percent_on_the_guest": 83}, "lowest_empty_orbital": {"eV": 4.39, "percent_on_the_guest": 46}}, "-1": {"nearest_atoms_Å": {"O": [2.13, 2.21, 2.23, 2.24, 2.3, 2.31, 3.16], "Al": [2.81, 2.81, 3.08, 3.08], "La": [2.99]}, "guest_off_its_site_Å": 0.84, "largest_move_of_a_host_atom_Å": 0.33, "the_cell's_moment_μB": 1, "moment_on_the_guest_μB": 0.81, "highest_filled_orbital": {"eV": 3.81, "percent_on_the_guest": 65}, "lowest_empty_orbital": {"eV": 4.76, "percent_on_the_guest": 7}}}}, "HSE06": {"moments_and_shares": "Hirshfeld's and Voronoi's, in our DFT code", "nearest_atoms_of_the_replaced_atom_Å": {"O": [2.49, 2.49, 2.5, 2.68, 2.68, 2.69, 2.69, 2.69, 2.69, 2.86, 2.88, 2.88]}, "by_charge": {"+2": {"nearest_atoms_Å": {"O": [1.99, 1.99, 2.0, 2.1, 2.11, 2.11, 3.05, 3.05, 3.06], "Al": [2.85, 3.14, 3.14]}, "guest_off_its_site_Å": 0.57, "largest_move_of_a_host_atom_Å": 0.58, "the_cell's_moment_μB": 0, "highest_filled_orbital": {"eV": -0.11, "percent_on_the_guest": 0}, "lowest_empty_orbital": {"eV": 4.29, "percent_on_the_guest": 63}}, "+1": {"nearest_atoms_Å": {"O": [2.07, 2.09, 2.13, 2.14, 2.15, 2.15, 3.06, 3.09], "Al": [2.85, 2.85, 3.07, 3.09]}, "guest_off_its_site_Å": 0.81, "largest_move_of_a_host_atom_Å": 0.48, "the_cell's_moment_μB": 1, "moment_on_the_guest_μB": 0.79, "highest_filled_orbital": {"eV": 1.7, "percent_on_the_guest": 66}, "lowest_empty_orbital": {"eV": 4.16, "percent_on_the_guest": 69}}, "0": {"nearest_atoms_Å": {"O": [2.1, 2.17, 2.21, 2.22, 2.23, 2.23, 3.18, 3.2], "Al": [2.81, 2.82, 3.11, 3.12]}, "guest_off_its_site_Å": 0.78, "largest_move_of_a_host_atom_Å": 0.39, "the_cell's_moment_μB": 2, "moment_on_the_guest_μB": 1.55, "highest_filled_orbital": {"eV": 2.75, "percent_on_the_guest": 70}, "lowest_empty_orbital": {"eV": 5.52, "percent_on_the_guest": 27}}, "-1": {"nearest_atoms_Å": {"O": [2.14, 2.21, 2.23, 2.24, 2.3, 2.31, 3.17], "Al": [2.8, 2.81, 3.07, 3.08], "La": [2.97]}, "guest_off_its_site_Å": 0.85, "largest_move_of_a_host_atom_Å": 0.32, "the_cell's_moment_μB": 1, "moment_on_the_guest_μB": 0.81, "highest_filled_orbital": {"eV": 4.14, "percent_on_the_guest": 58}, "lowest_empty_orbital": {"eV": 5.84, "percent_on_the_guest": 4}}, "-2": {"nearest_atoms_Å": {"O": [2.15, 2.3, 2.31, 2.31, 2.34, 2.72, 3.16], "Al": [2.78, 2.8, 3.25, 3.26], "La": [3.11]}, "guest_off_its_site_Å": 0.78, "largest_move_of_a_host_atom_Å": 0.21, "the_cell's_moment_μB": 2, "moment_on_the_guest_μB": 1.77, "highest_filled_orbital": {"eV": 5.09, "percent_on_the_guest": 34}, "lowest_empty_orbital": {"eV": 5.91, "percent_on_the_guest": 3}}}}, "DD-RSH-CAM": {"moments_and_shares": "Hirshfeld's and Voronoi's, in our DFT code", "nearest_atoms_of_the_replaced_atom_Å": {"O": [2.5, 2.51, 2.51, 2.68, 2.68, 2.68, 2.69, 2.69, 2.69, 2.86, 2.86, 2.87]}, "by_charge": {"+2": {"nearest_atoms_Å": {"O": [1.98, 1.98, 1.98, 2.09, 2.1, 2.1, 3.05, 3.06, 3.06], "Al": [2.84, 3.14, 3.14]}, "guest_off_its_site_Å": 0.59, "largest_move_of_a_host_atom_Å": 0.61, "the_cell's_moment_μB": 0, "highest_filled_orbital": {"eV": -0.14, "percent_on_the_guest": 0}, "lowest_empty_orbital": {"eV": 5.47, "percent_on_the_guest": 63}}, "+1": {"nearest_atoms_Å": {"O": [2.04, 2.08, 2.12, 2.13, 2.14, 2.14, 3.09, 3.12], "Al": [2.84, 2.84, 3.08, 3.09]}, "guest_off_its_site_Å": 0.83, "largest_move_of_a_host_atom_Å": 0.49, "the_cell's_moment_μB": 1, "moment_on_the_guest_μB": 0.8, "highest_filled_orbital": {"eV": 1.75, "percent_on_the_guest": 66}, "lowest_empty_orbital": {"eV": 5.35, "percent_on_the_guest": 68}}, "0": {"nearest_atoms_Å": {"O": [2.09, 2.18, 2.21, 2.21, 2.22, 2.22, 3.18, 3.2], "Al": [2.81, 2.82, 3.11, 3.11]}, "guest_off_its_site_Å": 0.79, "largest_move_of_a_host_atom_Å": 0.38, "the_cell's_moment_μB": 2, "moment_on_the_guest_μB": 1.57, "highest_filled_orbital": {"eV": 2.79, "percent_on_the_guest": 71}, "lowest_empty_orbital": {"eV": 6.62, "percent_on_the_guest": 17}}, "-1": {"nearest_atoms_Å": {"O": [2.13, 2.21, 2.22, 2.23, 2.32, 2.32, 3.18], "Al": [2.8, 2.81, 3.07, 3.07], "La": [2.97]}, "guest_off_its_site_Å": 0.86, "largest_move_of_a_host_atom_Å": 0.3, "the_cell's_moment_μB": 1, "moment_on_the_guest_μB": 0.83, "highest_filled_orbital": {"eV": 4.46, "percent_on_the_guest": 59}, "lowest_empty_orbital": {"eV": 6.87, "percent_on_the_guest": 4}}}}}, "structure": {"host": {"relaxed_in": "r²SCAN", "relaxed_by": "our DFT code", "cell": {"a": 5.369, "c": 13.111}, "sites": [["La", "6a", 0, 0, 0.25], ["Al", "6b", 0, 0, 0], ["O", "18e", 0.47, 0, 0.25]], "starting_structure": "a measured one from the Crystallography Open Database"}, "defect_in_r²SCAN": {"supercell_vectors_Å": [[-5.369, 3.1, 8.74], [-5.369, -3.1, -8.74], [0.0, -6.199, 8.74]], "the_16_nearest_atoms_from_the_guest_by_charge_Å": {"+2": [["O", 1.96, -0.04, -0.49], ["O", -1.0, -1.68, -0.49], ["O", -0.96, 1.71, -0.49], ["O", 0.28, -1.41, 1.55], ["O", 1.08, 0.96, 1.55], ["O", -1.37, 0.46, 1.55], ["Al", 0.0, 0.0, 2.87], ["O", 1.51, 2.55, -0.59], ["O", -2.97, 0.03, -0.58], ["O", 1.45, -2.6, -0.59], ["Al", 2.65, 1.59, 0.54], ["Al", -2.71, 1.49, 0.54], ["Al", 0.05, -3.1, 0.54], ["O", 1.27, -0.99, -2.84], ["O", -1.49, -0.61, -2.84], ["O", 0.22, 1.59, -2.85]], "+1": [["O", 1.12, -1.76, 0.13], ["O", -1.35, 0.09, -1.6], ["O", -1.42, -1.61, 0.25], ["O", -0.04, -0.6, 2.07], ["O", 2.05, 0.6, 0.36], ["O", 1.14, -0.14, -1.84], ["Al", -0.17, -2.48, 1.42], ["Al", 2.61, -0.88, -0.83], ["O", 0.03, 2.3, -1.94], ["O", -2.93, 0.6, 0.45], ["Al", -0.16, 0.71, -2.99], ["Al", -2.85, -0.85, -0.79], ["La", -0.18, -2.52, -2.0], ["O", -1.55, 2.98, 0.2], ["O", 1.21, 1.71, 2.68], ["O", -1.55, 1.59, 2.59]], "0": [["O", -0.99, 0.71, 1.72], ["O", -0.62, -1.99, -0.65], ["O", 1.58, 0.83, 1.32], ["O", -2.15, 0.06, -0.55], ["O", 0.47, -1.47, 1.61], ["O", -0.6, 2.11, -0.44], ["Al", 0.52, 0.05, 2.78], ["Al", -2.24, 1.65, 0.53], ["Al", -2.17, -1.48, -1.67], ["Al", 0.52, -3.03, 0.52], ["O", 2.04, -2.38, -0.42], ["O", -1.02, -0.63, -2.93], ["La", -2.26, -1.56, 1.66], ["O", 1.74, -0.76, -2.66], ["O", 2.07, 2.5, -0.76], ["O", 0.49, 1.7, -2.9]], "-1": [["O", -2.11, 0.14, -0.2], ["O", 0.85, -1.17, 1.66], ["O", -0.61, -2.13, -0.31], ["O", -0.62, 1.0, 1.9], ["O", -0.51, -0.36, -2.21], ["O", -0.51, 2.22, -0.39], ["Al", -1.98, -1.36, -1.45], ["Al", -1.98, 1.83, 0.8], ["La", -1.91, -1.32, 1.89], ["Al", 0.78, 0.23, 2.97], ["Al", 0.77, -2.88, 0.78], ["O", 2.11, 1.19, 2.02], ["O", 2.12, -2.31, -0.43], ["O", 3.4, 0.15, -0.2], ["O", 0.93, 1.91, -2.69], ["O", 2.19, -0.57, -2.6]]}}}, "notes": {"on all the methods": ["Charges from +2 to −2 were calculated, in a supercell of 80 atoms whose images lie 10.7 Å apart. There, at one mean-value k-point, away from Γ, VASP relaxed 82 defect structures with PBEsol, and then, with r²SCAN, the best at each charge that the defect held. A relaxation stops, often at its first step in the second functional, once it is predicted to gain under 4 meV more in the first or 8 meV in the second (16 after its first step), and that gain is counted. One that runs out of steps may have up to 50 meV left. The size correction (after Kumagai and Oba) uses a static permittivity of 26 to 29 by axis. Of the structures in PBEsol, 44 began from random distortions, at charges of +2, +1, 0, −1 and −2, and one of these came to no usable end. Where PBEsol left other forms near the best there, the lowest few were relaxed in r²SCAN too. Last, eight in PBEsol began from the best structure of a nearby charge. That stage found no clearly lower state that is counted. Since the first supercell's size can decide between close structures, one more of them, at a charge of −2, was relaxed in r²SCAN in a larger one too. That gave no usable energy.", "Only the nearest neighbours are listed, so longer bonds may be left out.", "Every value leaves out spin–orbit coupling, which in r²SCAN hardly changes the host's gap.", "The host was relaxed with its symmetry kept. On a coarser k-mesh that both codes took, VASP's gap with the supercell's PAW files differs from our DFT code's in HSE06 by +0.005 eV (+0.1%), and in DD-RSH-CAM by +0.012 eV (+0.2%).", "DD-RSH-CAM's share of exact exchange comes from the electronic permittivity in r²SCAN, and wasn't made self-consistent. Fitted to the screening in the random-phase approximation on r²SCAN's bands, its inverse range is 1.53 Å⁻¹.", "The search can still miss a lower structure. In 91 settled defects of a random sample, twelve further random starting structures at each charge that they held lowered the least energy at some Fermi level by over 0.1 eV in 11, in r²SCAN's first supercell. The median of those falls was 0.4 eV (17% of the gap), and the largest 1.9 eV. Counting unstable charges too, 27 of 424 states fell by over 0.1 eV. This record's values include no such further random structures.", "To scale any error here, 0.1 eV is 1.9% of this crystal's gap in HSE06. The tests and other runs of ours that the methods' notes cite mostly used earlier builds of the programs."], "on r²SCAN": ["Aligned by the mean electrostatic potential, HSE06's valence-band top lies 0.78 eV below r²SCAN's, and its conduction-band bottom 0.14 eV above r²SCAN's, whose gap is 4.39 eV with the supercell's settings. Unless it is said below, a deep level stays put while those edges move, so its depth changes by that edge's shift.", "With r²SCAN, VASP also relaxed the states that are stable or nearly so in a larger supercell, of 200 atoms whose images lie 14.2 Å apart, and corrected them likewise. That changed their energies by −0.05 eV at +2, +0.10 eV at +1, +0.11 eV at 0, +0.13 eV at −1 and −0.16 eV at −2. The results include those changes, while the structures and the relaxation that follows a capture are the first cell's. Any other charge takes the change of the nearest one that was repeated. Counting from the valence-band top, the first cell alone gave (+2/+1) at 2.65 eV; (+1/0) at 3.41 eV; (0/−1) at 4.87 eV. A still larger cell might move (+2/+1) by up to as much again, either way.", "At a charge of +2, it has 9 O at 2.02 to 3.03 Å, where La had 12 O at 2.52 to 2.85 Å (of which 3 O are now 3.27 Å away), and lies 0.5 Å off the site. At a charge of +1, with one unpaired electron and 89% of the atoms' spin on one Nb, it has 7 O at 2.09 to 3.02 Å, where La had 12 O at 2.52 to 2.85 Å (of which 5 O are now 3.01 to 3.43 Å away), and lies 0.8 Å off the site. At a charge of 0, with two unpaired electrons and 91% of the atoms' spin on one Nb, it has 6 O at 2.11 to 2.24 Å, where La had 12 O at 2.52 to 2.85 Å (of which 6 O are now 3.16 to 3.43 Å away), and lies 0.7 Å off the site. At a charge of −1, with one unpaired electron and 88% of the atoms' spin on one Nb, it has 6 O at 2.13 to 2.31 Å, where La had 12 O at 2.52 to 2.85 Å (of which 6 O are now 3.16 to 3.47 Å away), and lies 0.8 Å off the site.", "At a charge of +1 the defect can capture a hole from the valence-band top, which frees 2.80 eV. Its luminescence isn't settled, since in one parabola the forces would account for under half of the relaxation within the cell (as where a bond forms or breaks, or more rarely where one k-point sets the two states' unlike orientations apart in energy). The atoms then move, by 10.9 amu^½ Å in mass-weighted distance. Any error in HSE06's gap passes into these energies.", "Where Nb has a partly filled d or f shell, its levels are less sure, since r²SCAN misplaces such a shell. Much of the conduction-band bottom lies on La, whose 4f levels r²SCAN misplaces, so the defect's levels are less sure than usual.", "These further numbers aren't settled. A state at a charge of −2 isn't counted, since a carrier is too loosely held for this method to be trusted on its energy. If it is counted, then by r²SCAN's own states, at +2, +1, 0, −1 and −2, (−1/−2) lies 0.08 eV below the conduction-band bottom. A carrier in a wide orbital is counted from its band edge there, and moves with it from r²SCAN to HSE06. The energy of so spread an electron depends on the cell. At its one k-point, the perfect crystal's lowest empty level lies 0.34 eV above the conduction-band bottom.", "O₂ is taken as no richer than at 1000 K and 1 bar, and all else is at 0 K. With the Fermi level less than 1.66 eV above the valence-band top its energy is below zero, so it would form until it had pushed the Fermi level back.", "HSE06 often makes so wide a gap too narrow, by a few tenths of an eV or, in the widest, by over 2 eV, so levels may lie further from one edge or both than is given, and one just inside the true gap may be missed. The edges' error also passes into the formation energies of charged states, and of those with a shallow or localised carrier.", "The chemical potentials rest on energies at 0 K in r²SCAN, by our DFT code, of the elements, the host and any competing phases, each relaxed within its symmetry and searched for lower magnetic states in small cells. Those phases were picked from lists of known and predicted crystals by earlier calculations and learned potentials' estimates, so one may have been missed. Unmeasured cells that seem to be only the host with a little of the guest weren't counted.", "The formation energy depends only on the difference between the two chemical potentials, and other pairs may give the same.", "The potentials depend on a compound of which our lists have no measured structure. If it isn't really so stable, the defect would usually cost less."], "on HSE06": ["Our DFT code then relaxed the perfect cell and five of the defect's structures in HSE06, on the same lattice. The perfect cell's atoms moved by up to 0.03 Å, which gained 0.03 eV, and the defect's structures were given the same moves beforehand. The valence-band top and the gap of 5.48 eV are HSE06's by our DFT code for the crystal's own cell, whose atoms were relaxed likewise, but on a k-mesh and with its symmetry kept. That widened the gap by 0.16 eV.", "At each structure's end our DFT code searched for a lower electronic state, with the net spin free. The atoms were held in that search, so it can miss a state that is lower only once they have moved. For the states that count it found none more than 0.03 eV lower.", "With r²SCAN, VASP also relaxed the states that are stable or nearly so in a larger supercell, of 200 atoms whose images lie 14.2 Å apart, and corrected them likewise. That changed their energies by −0.05 eV at +2, +0.10 eV at +1, +0.11 eV at 0, +0.13 eV at −1 and −0.16 eV at −2. HSE06 wasn't run in that cell, and its energies at those charges are given the same changes. A still larger cell might move a level by up to as much again, either way. Any other charge takes the change of the nearest one that was repeated.", "As the Fermi level rises through the gap, the defect's charge goes from +2 to +1, then 0, then −1, then −2. (+2/+1) lies 2.77 eV above the valence-band top and 2.71 eV below the conduction-band bottom. (+1/0) lies 3.37 eV above the valence-band top and 2.11 eV below the conduction-band bottom. (0/−1) lies 4.95 eV above the valence-band top and 0.53 eV below the conduction-band bottom. (−1/−2) lies 5.32 eV above the valence-band top and 0.16 eV below the conduction-band bottom.", "Counting from the valence-band top, the study from r²SCAN's energies, in HSE06's gap of 5.32 eV on r²SCAN's structure, has (+2/+1) at 2.80 eV; (+1/0) at 3.42 eV; (0/−1) at 4.90 eV.", "At a charge of +2, it has 9 O at 1.99 to 3.06 Å, where La had 12 O at 2.49 to 2.87 Å (of which 3 O are now 3.32 Å away), and lies 0.6 Å off the site. At a charge of +1, with one unpaired electron and 79% of the atoms' spin on one Nb, it has 6 O at 2.07 to 2.15 Å, where La had 12 O at 2.49 to 2.87 Å (of which 6 O are now 3.06 to 3.47 Å away), and lies 0.8 Å off the site. At a charge of 0, with two unpaired electrons and 77% of the atoms' spin on one Nb, it has 6 O at 2.10 to 2.23 Å, where La had 12 O at 2.49 to 2.87 Å (of which 6 O are now 3.18 to 3.42 Å away), and lies 0.8 Å off the site. At a charge of −1, with one unpaired electron and 78% of the atoms' spin on one Nb, it has 6 O at 2.14 to 2.31 Å, where La had 12 O at 2.49 to 2.87 Å (of which 6 O are now 3.17 to 3.49 Å away), and lies 0.9 Å off the site. At a charge of −2, with two unpaired electrons and 74% of the atoms' spin on one Nb, it has 6 O at 2.15 to 2.72 Å, where La had 12 O at 2.49 to 2.87 Å (of which 6 O are now 3.16 to 3.37 Å away), and lies 0.8 Å off the site.", "The defect's own relaxation in HSE06 gained 0.04 eV at +2, 0.04 eV at +1, 0.01 eV at 0, 0.03 eV at −1 and 0.03 eV at −2.", "At a charge of +1 the defect can capture a hole from the valence-band top, which frees 2.77 eV. Its luminescence isn't settled, since in one parabola the forces would account for under half of the relaxation within the cell (as where a bond forms or breaks, or more rarely where one k-point sets the two states' unlike orientations apart in energy). The atoms then move, by 11.2 amu^½ Å in mass-weighted distance. Any error in HSE06's gap passes into these energies.", "Where Nb has a partly filled d or f shell, its levels are less sure, since its starting structures and spins come from semilocal functionals, and a hybrid too can misplace such a shell. Much of the conduction-band bottom lies on La, whose 4f levels r²SCAN misplaces, so the defect's levels are less sure than usual. That near the conduction-band bottom, and at so high a charge, (−1/−2) may not lie in the gap at all, given the error of the correction for the cell's size.", "HSE06 often makes so wide a gap too narrow, by a few tenths of an eV or, in the widest, by over 2 eV, so levels may lie further from one edge or both than is given, and one just inside the true gap may be missed."], "on DD-RSH-CAM": ["Our DFT code then relaxed the perfect cell and five of the defect's structures in DD-RSH-CAM, on the same lattice. The perfect cell's atoms moved by up to 0.02 Å, which gained 0.02 eV, and the defect's structures were given the same moves beforehand. The valence-band top and the gap of 6.42 eV are DD-RSH-CAM's by our DFT code for the crystal's own cell, whose atoms were relaxed likewise, but on a k-mesh and with its symmetry kept. That widened the gap by 0.10 eV. DD-RSH-CAM's share of exact exchange falls from 100% at short range to 23% at long range, which is the inverse of the crystal's electronic permittivity, and is half way between at 0.3 Å.", "At each structure's end our DFT code searched for a lower electronic state, with the net spin free. The atoms were held in that search, so it can miss a state that is lower only once they have moved. For the states that count it found none more than 0.03 eV lower.", "With r²SCAN, VASP also relaxed the states that are stable or nearly so in a larger supercell, of 200 atoms whose images lie 14.2 Å apart, and corrected them likewise. That changed their energies by −0.05 eV at +2, +0.10 eV at +1, +0.11 eV at 0, +0.13 eV at −1 and −0.16 eV at −2. DD-RSH-CAM wasn't run in that cell, and its energies at those charges are given the same changes. A still larger cell might move a level by up to as much again, either way. Any other charge takes the change of the nearest one that was repeated.", "As the Fermi level rises through the gap, the defect's charge goes from +2 to +1, then 0, then −1. (+2/+1) lies 3.28 eV above the valence-band top and 3.14 eV below the conduction-band bottom. (+1/0) lies 3.99 eV above the valence-band top and 2.43 eV below the conduction-band bottom. (0/−1) lies 5.74 eV above the valence-band top and 0.67 eV below the conduction-band bottom.", "Counting from the valence-band top, the study from r²SCAN's energies, in HSE06's gap of 5.3 eV, has (+2/+1) at 2.80 eV; (+1/0) at 3.42 eV; (0/−1) at 4.90 eV. That puts (+2/+1) 2.52 eV, (+1/0) 1.90 eV and (0/−1) 0.42 eV below HSE06's conduction-band bottom.", "At a charge of +2, it has 9 O at 1.98 to 3.06 Å, where La had 12 O at 2.51 to 2.86 Å (of which 3 O are now 3.35 Å away), and lies 0.6 Å off the site. At a charge of +1, with one unpaired electron and 79% of the atoms' spin on one Nb, it has 6 O at 2.04 to 2.14 Å, where La had 12 O at 2.51 to 2.86 Å (of which 6 O are now 3.09 to 3.48 Å away), and lies 0.8 Å off the site. At a charge of 0, with two unpaired electrons and 79% of the atoms' spin on one Nb, it has 6 O at 2.09 to 2.22 Å, where La had 12 O at 2.51 to 2.86 Å (of which 6 O are now 3.18 to 3.43 Å away), and lies 0.8 Å off the site. At a charge of −1, with one unpaired electron and 78% of the atoms' spin on one Nb, it has 6 O at 2.13 to 2.32 Å, where La had 12 O at 2.51 to 2.86 Å (of which 6 O are now 3.18 to 3.50 Å away), and lies 0.9 Å off the site.", "In DD-RSH-CAM some of the charge is in a band at a charge of −2, so that state is left out.", "The defect's own relaxation in DD-RSH-CAM gained 0.07 eV at +2, 0.07 eV at +1, 0.02 eV at 0 and 0.03 eV at −1.", "At a charge of +1 the defect can capture a hole from the valence-band top, which frees 3.28 eV. Its luminescence isn't settled, since in one parabola the forces would account for under half of the relaxation within the cell (as where a bond forms or breaks, or more rarely where one k-point sets the two states' unlike orientations apart in energy). The atoms then move, by 11.6 amu^½ Å in mass-weighted distance. Any error in DD-RSH-CAM's gap passes into these energies.", "Where Nb has a partly filled d or f shell, its levels are less sure, since its starting structures and spins come from semilocal functionals, and a hybrid too can misplace such a shell. Much of the conduction-band bottom lies on La, whose 4f levels r²SCAN misplaces, so the defect's levels are less sure than usual.", "These further numbers aren't settled. A state at a charge of −2 isn't counted, since some of the charge is in a band. If it is counted, then by DD-RSH-CAM's own states, at +2, +1, 0, −1 and −2, (−1/−2) lies 0.48 eV below the conduction-band bottom. The energy of so spread an electron depends on the cell. At its one k-point, the perfect crystal's lowest empty level lies 0.48 eV above the conduction-band bottom, and the electron gains up to 0.42 eV by exchange with itself.", "In our tests on oxides of Zn, Cd or main-group metals, DD-RSH-CAM's gap was usually wider than the measured one, in nine of them by 0.7 eV on average. So this gap may be too wide, and levels may lie nearer one edge or both than is given."]}, "run_times": ["HSE06 single point, with a search for lower states, in our DFT code, 2 runs (80 atoms): 95 to 240 s each on 8 vCPUs (AMD EPYC).", "HSE06 relaxation, with a search for lower states, in our DFT code, 7 runs (80 atoms): 300 to 3,547 s each on 8 vCPUs (AMD EPYC, Intel Xeon).", "HSE06 band edges of the host in our DFT code (10 atoms): 9 s on 16 vCPUs (AMD EPYC).", "HSE06 relaxation of the host's own cell in our DFT code (10 atoms): 35 s on 8 vCPUs (Intel Xeon).", "HSE06 band edges of the host in our DFT code (10 atoms): 36 s on 8 vCPUs (Intel Xeon).", "DD-RSH-CAM single point, with a search for lower states, in our DFT code, 2 runs (80 atoms): 349 to 379 s each on 8 vCPUs (AMD EPYC, Intel Xeon).", "DD-RSH-CAM relaxation, with a search for lower states, in our DFT code, 7 runs (80 atoms): 354 to 4,590 s each on 8 vCPUs (AMD EPYC, Intel Xeon).", "DD-RSH-CAM band edges of the host in our DFT code (10 atoms): 19 s on 16 vCPUs (AMD EPYC).", "DD-RSH-CAM relaxation of the host's own cell in our DFT code (10 atoms): 54 s on 8 vCPUs (Intel Xeon).", "DD-RSH-CAM band edges of the host in our DFT code (10 atoms): 38 s on 8 vCPUs (AMD EPYC).", "HSE06 single point of a reference in our DFT code, 2 runs (1 to 4 atoms): 20 to 67 s each on 8 vCPUs (AMD EPYC).", "r²SCAN single point, with a search for lower states, in our DFT code, 5 runs (80 atoms): 42 to 127 s each on 8 vCPUs (AMD EPYC, Intel Xeon).", "r²SCAN single point of a reference in our DFT code, 2 runs (1 to 4 atoms): 5 s each on 8 vCPUs (AMD EPYC).", "G₀W₀ of the host in our DFT code (10 atoms): 23 s on 16 vCPUs (Intel Xeon).", "G₀W₀ of a doped supercell in our DFT code (80 atoms): 54 s on 16 vCPUs (AMD EPYC)."]}